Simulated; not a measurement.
{"formula": "Sc3Pd4Al2", "space_group": "P-3m1", "property": "plasma frequency and Fermi velocity", "method": {"name": "r²SCAN", "program": "The DFT code and BoltzTraP2 26.3.1", "known_error": "In our tests on 28 metals, its plasma frequencies missed the measured ones by 13% in the median and were mostly too high, most of all in the magnets Fe and FeSn, at 1.7 and 2.6 times the measured."}, "notes": ["BoltzTraP2 interpolated the bands from 192 irreducible k-points. The sums over the Fermi surface are at 300 K, without spin–orbit coupling. The plasma frequency is Drude's, unscreened. All electrons are taken to have one mean free path λ, which isn't calculated. Correlations that make electrons heavier are left out."], "values": {"plasma_frequency_eV": 3.01, "rms_fermi_velocity_1e5_m_per_s": 3.17, "resistivity_times_mean_free_path_1e-16_ohm_m2": 18.5, "lowest_plasma_frequency_eV": 2.34, "highest_plasma_frequency_eV": 3.3, "resistivity_times_mean_free_path_along_best_axis_1e-16_ohm_m2": 15.9, "resistivity_times_mean_free_path_along_worst_axis_1e-16_ohm_m2": 27.4}, "structure": {"cell": {"a": 4.505, "c": 8.529}, "sites": [["Sc", "1a", 0, 0, 0], ["Sc", "2d", "1/3", "2/3", 0.4152], ["Pd", "2c", 0, 0, 0.3282], ["Pd", "2d", "1/3", "2/3", 0.099], ["Al", "2d", "1/3", "2/3", 0.7853]], "relaxed_in": "r²SCAN", "starting_structure": "a calculated one from the Alexandria database"}, "ground_state": {"method": "r²SCAN", "program": "dft", "energy_above_hull_meV_per_atom": 66, "magnetic_order": "none"}, "notes_on_the_results": {"notes": ["The plasma frequency is 3.30 eV in the ab plane and 2.34 along c, with a root mean square of 3.01. On their own k-mesh, these sums have 0.58 states per eV and atom at the Fermi level.", "The resistivity times λ is 15.9 × 10⁻¹⁶ Ω m² in the ab plane and 27.4 along c, with a harmonic mean of 18.5."]}, "run_times": {"this_property": ["r²SCAN single point with band energies (9 atoms, 375 k-points, bands at 69 k-points): 20 s on 4 vCPUs (AMD EPYC).", "r²SCAN single point with band energies, 2 runs (9 atoms, 375 k-points): 9 s (bands at 192 k-points) and 13 s (bands at 320 k-points) on 16 vCPUs (AMD EPYC).", "BoltzTraP2, band interpolation and Boltzmann transport, 2 runs (9 atoms, 7 bands): 4 s (69 irreducible k-points) and 4 s (192 irreducible k-points) on 4 vCPUs (Intel Xeon).", "Together these used 7.7 vCPU-minutes."]}}